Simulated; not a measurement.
{"formula": "Cs3SrMn2Br9", "space_group": "P-3m1", "property": "band gap", "method": {"name": "HSE06, without phonons or spin–orbit coupling", "program": "dft"}, "notes": ["Excitations within a partly filled d shell can absorb light far below this gap.", "The remaining notes are on the crystal's structure and ground state.", "r²SCAN+U+rVV10 can choose the wrong magnetic order, or give one to a crystal that really has none."], "structure": {"cell": {"a": 7.819, "c": 9.635}, "sites": [["Cs", "1a", 0, 0, 0], ["Cs", "2d", "1/3", "2/3", 0.3267], ["Sr", "1b", 0, 0, 0.5], ["Mn", "2d", "1/3", "2/3", 0.8448], ["Br", "3e", 0.5, 0, 0], ["Br", "6i", 0.1751, 0.8249, 0.6812]], "relaxed_in": "r²SCAN+U+rVV10 (U = 1.7 eV on Mn)", "starting_structure": "a calculated one from the Alexandria database"}, "values": {"band_gap_eV": 4.84, "gap_type": "indirect", "valence_top_at": "A", "conduction_bottom_at": "Γ", "least_direct_gap_eV": 4.93, "least_direct_gap_at": "Γ", "sizes_of_the_largest_moments_within_atomic_spheres_μB": {"Mn": 4.54}}, "ground_state": {"method": "r²SCAN+U+rVV10", "program": "dft", "energy_above_hull_meV_per_atom": 29, "band_gap_eV": 4.27, "magnetic_order": "antiferromagnetic"}, "notes_on_the_results": {"on_the_method": {"known_error": "We have no test on such salts of divalent manganese, and in our tests on ten ionic halides without moments, to which it gave 4 to 6 eV, HSE06 was 1.1 to 2.6 eV narrower than the measured band gap."}}, "run_times": {"this_property": ["HSE06 single point with band energies (15 atoms, 18 k-points, bands at 5 k-points, spin-polarised): 73 s on 16 vCPUs (AMD EPYC)."]}}